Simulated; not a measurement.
{"formula": "Cs3Tm2BiTe6", "space_group": "C2/m", "property": "Bader charges", "method": {"name": "r²SCAN+rVV10, with Bader's analysis of the density", "program": "our DFT code", "known_error": "In our tests on ten compounds of lanthanides with 4f in the core, our DFT code's charge on the lanthanide was 0.03 to 0.08 e higher than VASP's, and no other element's differed by more."}, "notes": ["A Bader charge is not an oxidation state: in a salt it's usually smaller, and in an alloy it also counts how the atoms share the space.", "Our own script averages the atoms' charges, and gives any maximum of the density on a bond between two like atoms of a non-metal or metalloid to those atoms.", "The values leave out spin–orbit coupling.", "The remaining notes are on the crystal's structure and ground state.", "Tm is calculated as trivalent, with its 4f electrons held in the core, so their moment and levels are left out. Its PAW file is pslibrary's, regenerated with an added f projector that was set by agreement with VASP.", "Tm's empty 4f level may really lie below the conduction band, and narrow the gap.", "Without spin–orbit coupling, the gap in r²SCAN+rVV10 of a compound of Pb, Bi or Po can be far wider than the real one, as it is in PbTe and Bi₂Te₃.", "With spin–orbit coupling a gap in r²SCAN+rVV10 is usually too narrow, so it needn't be nearer the real one than the gap without.", "The ground state's values with spin–orbit coupling are our DFT code's without it, plus the changes that VASP finds in r²SCAN, since our DFT code can't add it with our PAW files that hold 4f electrons in the core."], "caution": "The crystal's structure or ground state is in some doubt; see the notes after the results.", "values": {"mean_charges_e": {"Cs": 0.75, "Tm": 1.82, "Bi": 0.91, "Te": -1.13}, "mean_basin_volumes_Å3": {"Cs": 39.9, "Tm": 16.9, "Bi": 26.5, "Te": 47.5}}, "structure": {"cell": {"a": 7.798, "b": 13.504, "c": 9.203, "beta": 106.39}, "sites": [["Cs", "2a", 0, 0, 0], ["Cs", "4g", 0, 0.3362, 0], ["Tm", "4h", 0, 0.167, 0.5], ["Bi", "2d", 0, 0.5, 0.5], ["Te", "4i", 0.2214, 0, 0.6893], ["Te", "8j", 0.2343, 0.3293, 0.6905]], "relaxed_in": "r²SCAN+rVV10", "starting_structure": "a calculated one from the Alexandria database"}, "ground_state": {"method": "r²SCAN+rVV10", "program": "our DFT code", "energy_above_hull_meV_per_atom": 3, "magnetic_order_without_4f_moments": "none"}, "notes_on_the_results": {"notes": ["The remaining notes are on the crystal's structure and ground state.", "The ground state's band edges weren't searched for again with spin–orbit coupling, so its gap with that may be too wide."]}, "run_times": {"this_property": ["Our DFT code, r²SCAN+rVV10 single point with Bader charges (12 atoms, 100 k-points): 10 s on 16 vCPUs (AMD EPYC)."]}}